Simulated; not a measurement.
{"formula": "SnSi2As4", "space_group": "P-42m", "property": "spin–orbit splittings at the band edges", "method": {"name": "r²SCAN with spin–orbit coupling", "program": "dft", "known_error": "In our tests on 11 semiconductors with no atom heavier than tellurium, r²SCAN's split-off energies were typically 5% under the measured ones (in Carrier and Wei, arXiv:cond-mat/0403409), while its gaps are usually too narrow, and its spin splittings have had only one test against measurement (Sakano et al., arXiv:1205.3005)."}, "notes": ["The bands, and so the gap, were made self-consistent with spin–orbit coupling, with no atom moved.", "Coordinates of k are in the reciprocal axes of the conventional cell."], "caution": "The crystal's structure or ground state is in some doubt; see the notes after the results.", "structure": {"cell": {"a": 5.406, "c": 5.717}, "sites": [["Sn", "1a", 0, 0, 0], ["Si", "2f", 0.5, 0, 0.5], ["As", "4n", 0.2889, 0.2889, 0.2479]], "relaxed_in": "r²SCAN", "starting_structure": "a calculated one from the Alexandria database"}, "values": {"r²SCAN_gap_without_the_coupling_eV": 0.08, "r²SCAN_gap_with_the_coupling_eV": 0.09, "valence_top_at": "near k = (0.31, 0.31, 0)", "conduction_bottom_at": "Γ", "valence_spin_splitting_meV": 2, "conduction_spin_splitting_meV": 0, "conduction_spin_splitting_coefficient_α_eV_Å": "under 0.05"}, "ground_state": {"method": "r²SCAN", "program": "dft", "energy_above_hull_meV_per_atom": 69, "magnetic_order": "none"}, "notes_on_the_results": {"notes": ["Without the coupling, neither edge is a threefold level that lies clear of the other bands, so no split-off energy is given.", "Spins at the valence edge: the band's two branches lie 1.8 meV apart. The edge is a valley away from the k-points at which time reversal makes them meet, so it has no linear coefficient. Of such points the band comes nearest to the edge at M, 72 meV lower, near which its branches part by 2αk, with α of 0.09 eV Å across [0 0 1] and next to nothing along it.", "Spins at the conduction edge: the band's two branches lie within 1 meV of each other. Near Γ they have no splitting that is linear in k, or one with a coefficient under 0.05 eV Å. The fit gives about 0.046, which is too small to be resolved here.", "The remaining notes are on the crystal's structure and ground state.", "In r²SCAN, a gap as narrow as this crystal's is often half the real one, or less."]}, "run_times": {"this_property": ["r²SCAN+SOC single point with band energies (7 atoms, 5×5×5 k-mesh, with a search for the band edges over many further k-points): 19 s on 16 vCPUs (AMD EPYC)."]}}